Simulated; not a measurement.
{"formula": "CoPd5As", "space_group": "P4/mmm", "property": "magnetocrystalline anisotropy and orbital moments", "method": {"name": "r²SCAN with spin–orbit coupling, in the projected form, by second variation, summed by tetrahedra", "program": "dft", "known_error": "On 20 ferromagnetic metals in our tests, given their measured structures and orders, it had the measured easy direction for 16 and the anisotropy constant within a factor of two for 10, but another order can reverse its sign. r²SCAN has no unique form for spins that can tilt. On 60 random magnets with small cells, in the DFT code but with smearing, older PAW data and coarser k-meshes, the spin–orbit part in its multicollinear form, which we trust less, differed from the projected form's by a median of 21%, and had the other sign for 6. In the projected form, second variation came within 10% of self-consistent runs for 56 of the 58 of those that had both."}, "notes": ["The anisotropy field is 2K/M, the magnetic hardness is √(K/μ₀M²), and the bound on the energy product is for a coercivity as large as that field.", "The anisotropy is for 0 K, and includes the dipolar energy. We haven't tested the orbital moments against measurements.", "An element's sites are numbered as they come in the structure.", "The remaining notes are on the crystal's structure and ground state.", "r²SCAN puts the magnetic metals Cr, Fe and Co too low in energy beside many of their compounds, so one that has been made can seem unstable, most of all where that element is among its competing phases.", "r²SCAN can give a metal moments that are too large, or that the real one lacks, and can choose the wrong order."], "structure": {"cell": {"a": 3.939, "c": 6.891}, "sites": [["Co", "1a", 0, 0, 0], ["Pd", "1c", 0.5, 0.5, 0], ["Pd", "4i", 0, 0.5, 0.2782], ["As", "1d", 0.5, 0.5, 0.5]], "relaxed_in": "r²SCAN", "starting_structure": "a calculated one from the Alexandria database"}, "values": {"anisotropy_constant_MJ_per_m3": 0.3, "anisotropy_energy_meV_per_magnetic_atom": 0.2, "easy_axis": "c", "direction_is_clear_of_the_k_point_error": true, "anisotropy_field_T": 2.4, "magnetic_hardness_parameter": 1.93, "bound_on_the_energy_product_kJ_per_m3": 20, "spin_magnetisation_T": 0.32, "orbital_moments_μB": {"spins along c": {"Co": 0.095, "Pd1": 0.021, "Pd2": 0.006}, "spins along a": {"Co": 0.081, "Pd1": 0.018, "Pd2": 0.006}}}, "ground_state": {"method": "r²SCAN", "program": "dft", "energy_above_hull_meV_per_atom": 16, "magnetic_order": "ferromagnetic"}, "notes_on_the_results": {"notes": ["Spin–orbit coupling is added to the collinear state by second variation. In r²SCAN the spin moments within atomic spheres are Co 2.47, Pd1 0.16, Pd2 0.09 μB.", "The easy axis is c. Spins at right angles to it, along a, cost 0.202 meV per magnetic atom more, so K = 0.303 MJ/m³, to within about 0.030 from the k-points and how they are summed.", "In meV per magnetic atom, the energy along a less that along c is made of +0.217 from spin–orbit coupling in second variation with smearing, +0.003 from removing the smearing and −0.018 from the dipolar fields between the atoms (without a sample's shape). Half the change in each element's spin–orbit energy is Co +0.265, Pd −0.063, As +0.004. That splits what two elements cause together equally between them, and would add up to the first part if second order were exact.", "Orbital moments are means over a site's atoms, projected on orthogonalised (Löwdin) atomic orbitals, in second variation, and positive where parallel to the atom's spin.", "The dipolar part is summed over the spin density of the run without spin–orbit coupling. It leaves out each atom's field on itself, taking an atom to be all the points that lie nearest to it.", "In its projected form, r²SCAN sees the spin density only along the direction that is being tested, so a tilt of the spins away from that direction has no exchange field.", "The finest k-mesh has 3,456 points. The directions' energies are summed on it by tetrahedra, which have no smearing but converge more slowly with the k-mesh. The density, the spin and orbital moments and the elements' shares have a Gaussian smearing of 0.1 eV. The PAW data and the cutoff, of 561 eV, are the defaults of the DFT code."]}, "run_times": {"this_property": ["r²SCAN single point (7 atoms, 432 k-points, spin-polarised): 28 s on 4 vCPUs (Intel Xeon).", "NumPy and SciPy, dipolar sum over the spin density: 4 s on 4 vCPUs (Intel Xeon).", "r²SCAN single point with force-theorem magnetic anisotropy, continued from the converged state (7 atoms, 432 k-points, 3,456-point k-mesh for the non-self-consistent bands, spin-polarised): 3.2 min on 4 vCPUs (Intel Xeon).", "Together these used 15 vCPU-minutes."]}}